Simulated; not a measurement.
{"formula": "Mg8ZnIn2", "space_group": "Immm", "property": "Bader charges", "method": {"name": "r²SCAN, with Bader's analysis of the density", "program": "our DFT code", "known_error": "In our tests on over 100 crystals, our DFT code's and VASP's mean charges of an element differed by 0.01 e in the median, and by about 0.3 e at most, in perchlorates, where our DFT code's match a calculation with all the electrons."}, "notes": ["Sites are numbered by element in the order of the structure's list, and are given only where an element's atoms differ by 0.05 e or more.", "A Bader charge is not an oxidation state: in a salt it's usually smaller, and in an alloy it also counts how the atoms share the space.", "Our own script averages the atoms' charges, and gives any maximum of the density on a bond between two like atoms of a non-metal or metalloid to those atoms.", "Electrons between the atoms, as in an electride, count as an atom's unless the density has a maximum there."], "values": {"mean_charges_e": {"Mg": 1.31, "Zn": -3.57, "In": -3.45}, "charges_of_unlike_sites_e": {"Mg1": 1.35, "Mg2": 1.13, "Mg3": 1.37}, "mean_basin_volumes_Å3": {"Mg": 9.4, "Zn": 50.8, "In": 57.1}}, "structure": {"cell": {"a": 4.951, "b": 6.617, "c": 14.682}, "sites": [["Mg", "4g", 0, 0.2454, 0], ["Mg", "4i", 0, 0, 0.1812], ["Mg", "8l", 0, 0.2411, 0.3608], ["Zn", "2b", 0, 0.5, 0.5], ["In", "4j", 0.5, 0, 0.3208]], "relaxed_in": "r²SCAN", "starting_structure": "a calculated one from the Alexandria database"}, "ground_state": {"method": "r²SCAN", "program": "our DFT code", "energy_above_hull_meV_per_atom": 32, "magnetic_order": "none"}, "run_times": {"this_property": ["Our DFT code, r²SCAN single point with Bader charges (11 atoms, 432 k-points): 13 s on 16 vCPUs (AMD EPYC)."]}}